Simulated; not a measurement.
{"formula": "Zr2Pt2InSb", "space_group": "I-42d", "property": "piezoelectric response", "method": {"name": "r²SCAN, from the Berry phases and stresses of strained cells, the Born charges and the vibrations at Γ, at 0 K", "program": "dft", "known_error": "In our tests of r²SCAN on three crystals like wurtzite, d₃₃ was 2 to 20% from the measured one, and a soft crystal's coefficients, or those whose electrons' and atoms' parts largely cancel, can be much further off."}, "notes": ["The coefficients are the independent ones of one domain, in Voigt's notation, with x along a and y in the plane of a and b. e is for a held strain, and d for a free crystal. Both change sign in the inverted crystal.", "The values leave out spin–orbit coupling.", "The remaining notes are on the crystal's structure and ground state.", "In an intermetallic compound, boride, carbide or silicide of a transition metal, the gap in r²SCAN can be too wide as well as too narrow.", "With spin–orbit coupling a gap in r²SCAN is usually too narrow, so it needn't be nearer the real one than the gap without."], "caution": "Some of these results are doubtful; see the notes after them.", "values": {"largest_longitudinal_e_C_per_m2": 0.04, "largest_longitudinal_d_pC_per_N": 0.3, "largest_shear_d_pC_per_N": 0.6, "size_of_hydrostatic_d_pC_per_N": 0.0, "largest_longitudinal_g_mV_m_per_N": 1.7, "largest_thickness_coupling_k2_percent": 0.0, "largest_shear_thickness_coupling_k2_percent": 0.0, "largest_clamped_film_e31f_C_per_m2": 0.05, "largest_harvesting_figure_GPa": 0.01, "e_C_per_m2": {"e14": 0.04, "e36": 0.04}, "d_pC_per_N": {"d14": 0.5, "d36": 0.6}, "elastic_constants_GPa": {"C11": 219, "C12": 104, "C13": 104, "C33": 216, "C44": 71.8, "C66": 72.1}}, "structure": {"cell": {"a": 6.374, "c": 12.792}, "sites": [["Zr", "8c", 0, 0, 0.2454], ["Pt", "8d", 0.2548, 0.25, 0.125], ["In", "4a", 0, 0, 0], ["Sb", "4b", 0, 0, 0.5]], "relaxed_in": "r²SCAN", "starting_structure": "a calculated one from the Open Quantum Materials Database"}, "ground_state": {"method": "r²SCAN", "program": "dft", "energy_above_hull_meV_per_atom": 0, "magnetic_order": "none"}, "notes_on_the_results": {"notes": ["The longitudinal e is largest in size along (x, y, z) = (0.58, 0.58, 0.58), at +0.04 C/m². Of that, +0.10 comes from the electrons with the atoms held, and −0.06 from the atoms' shifts, to which the vibration at 187 cm⁻¹ (77% Zr and 14% Pt, by kinetic energy) gives −0.32.", "A plate's most nearly longitudinal thickness vibration has a coupling k² of under 0.1%, however the plate is cut. A shear thickness vibration's k² is under 0.1% in any cut.", "In a film that its substrate holds in the plane, the transverse coefficient e₃₁,f, which is the charge on its faces for a stretch in the plane, is up to 0.05 C/m² in size, with the film's normal along (x, y, z) = (0.46, 0.46, 0.76). The harvesting figure e₃₁,f²/ε is under 0.1 GPa.", "In size, the largest longitudinal d is 0.3 pC/N, along (x, y, z) = (0.58, 0.58, 0.58). The largest voltage coefficient g of a plate with electrodes on its faces, which is d over the free crystal's permittivity, both along its normal, is 1.7 mV m/N, along (x, y, z) = (0.58, 0.58, 0.58). The largest shear coefficient of any cut is 0.6 pC/N in size, with the field along c, and the shear in the plane normal to the field. The crystal isn't polar, so an equal pressure on all sides gives no polarisation.", "No total e here reaches 0.1 C/m², and two programs' values can differ by 0.02 C/m², so e and the figures that follow from it are rough."]}, "run_times": {"this_property": ["r²SCAN DFPT Γ-point phonons, permittivity and Born charges with their ground state (12 atoms, 5×5×5 k-mesh, further k-points of its own for the field's response): 74 s on 16 vCPUs (AMD EPYC).", "r²SCAN single point with Berry-phase polarisation, 3 runs (12 atoms, 6×6×6 k-mesh): 41 s to 2.2 min each on 4 vCPUs, summing to 4.5 min.", "r²SCAN single point with Berry-phase polarisation, 2 runs (12 atoms, 6×6×6 k-mesh): 16 to 17 s each on 16 vCPUs (AMD EPYC).", "Together these used 46 vCPU-minutes."]}}